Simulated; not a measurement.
{"material": "amorphous Zr₀.₉Ti₀.₁O₂ on Si", "family": "amorphous insulators on silicon, germanium and other cubic channels", "design": {"channel": "Si", "host": "Zr", "guest": "Ti", "share": 0.1, "nitrogen": 0}, "what": "one cell of amorphous Zr₀.₉Ti₀.₁O₂", "formula": "Ti3Zr30O66", "method": "Quenched from the melt with the learned potential PET-MAD, which also gave the vibrations, and relaxed with its cell in r²SCAN (our DFT code). The gap with vibrations is from one snapshot, so its difference from the gap at rest is noisy. A gap is at Γ. It passes over one filled level for every 20 anions, and up to as many empty ones that are spread over fewer than ten atoms. The optical permittivity is from r²SCAN in VASP.", "check_against_measurements": {"summary": "This method failed its check, against internal photoemission from one group on 12 channels and photoemission from seven groups on silicon. Between channels, a change in the insulator's conduction edge over the channel's valence edge was 0.68 eV off (root mean square), where 0.5 was allowed and predicting no change gives 0.70. A change of insulator was 0.69 eV off for electrons, against 0.64, and 0.87 for holes, against 0.92. Without silica, both were about twice as far off as predicting no change. Against internal photoemission, the conduction edges of insulators other than silica lay 0.5 eV too low on silicon, on average, and 0.5 eV too high on germanium. Barriers for holes were 0.7 eV too high on average, and Al₂O₃'s and HfO₂'s on silicon 0.9 to 2.3 eV too high. Nine of the alloy channels weren't compared, SiGe among them. The channel's gap, which the barrier for electrons subtracts, is unchecked, as are the density, the permittivity and the bonds.", "properties": {}}, "caveats": ["By our own rule, a cell is partly crystallised if its cations' strongest Bragg peak is over half a perfect crystal's. Glassy ones have 0.15 to 0.4 of it, and some lie between.", "The hybrid's gaps of these glasses can miss those of real films by about 2 eV either way. Silica's is 9.9 eV against a measured 8.9 (Afanas'ev and Stesmans, 2000)."], "quench_ps": 14.1, "partly_crystallised": false, "density_g_cm3": 5.307, "optical_permittivity_zz": 4.679, "gap_ev": {"r2scan": 4.019, "hse06": 5.262, "dielectric_dependent_pbe0": 5.67, "dielectric_dependent_pbe0_with_vibrations": 5.417}, "cations": {"Ti": {"anions_around": 5.333, "median_bond_angstrom": 1.934}, "Zr": {"anions_around": 6.667, "median_bond_angstrom": 2.138}}, "largest_force_left_ev_angstrom": 0.038, "structure_from_learned_potential": {"lattice_angstrom": [[10.732, 0.0, 0.0], [0.0, 10.732, 0.0], [0.0, 0.0, 10.732]], "sites_fractional": [["O", 0.5635, 0.1105, 0.3591], ["O", 0.0331, 0.605, 0.3355], ["O", 0.4068, 0.0861, 0.9721], ["Ti", 0.5321, 0.5157, 0.1557], ["Zr", 0.6423, 0.4628, 0.4805], ["O", 0.7487, 0.8758, 0.4227], ["Zr", 0.5879, 0.8154, 0.5327], ["Zr", 0.3372, 0.8233, 0.3089], ["O", 0.4027, 0.5925, 0.7738], ["O", 0.948, 0.3851, 0.7165], ["Zr", 0.2223, 0.0325, 0.0439], ["O", 0.7932, 0.5818, 0.4728], ["O", 0.5713, 0.9758, 0.6206], ["Zr", 0.0444, 0.3344, 0.885], ["O", 0.0401, 0.864, 0.3935], ["O", 0.9149, 0.8027, 0.5996], ["O", 0.5223, 0.8256, 0.3525], ["Zr", 0.0715, 0.4041, 0.5725], ["O", 0.2468, 0.6708, 0.9454], ["O", 0.72, 0.4579, 0.6615], ["Zr", 0.8496, 0.6261, 0.673], ["Zr", 0.0951, 0.7586, 0.553], ["O", 0.8403, 0.1279, 0.351], ["O", 0.1304, 0.1593, 0.8923], ["O", 0.4891, 0.865, 0.8743], ["O", 0.702, 0.5942, 0.8664], ["O", 0.1186, 0.1435, 0.1513], ["O", 0.697, 0.4709, 0.0984], ["Zr", 0.5372, 0.0584, 0.8336], ["O", 0.3848, 0.1239, 0.6919], ["Zr", 0.5242, 0.1376, 0.5464], ["O", 0.5405, 0.6241, 0.4986], ["Zr", 0.7882, 0.2645, 0.7018], ["O", 0.9581, 0.4139, 0.2018], ["Ti", 0.8878, 0.5066, 0.3382], ["Zr", 0.3488, 0.3313, 0.313], ["Zr", 0.3237, 0.3092, 0.6876], ["O", 0.2616, 0.6973, 0.4649], ["O", 0.0647, 0.1145, 0.407], ["Zr", 0.1437, 0.5211, 0.1929], ["O", 0.8288, 0.6576, 0.2234], ["O", 0.6912, 0.7405, 0.6772], ["Zr", 0.5085, 0.0943, 0.1373], ["Zr", 0.6565, 0.7824, 0.8607], ["Zr", 0.0028, 0.2283, 0.2604], ["Zr", 0.3095, 0.4893, 0.9424], ["O", 0.6911, 0.3368, 0.8627], ["O", 0.6398, 0.9523, 0.1409], ["O", 0.0224, 0.5865, 0.5938], ["O", 0.339, 0.4826, 0.1588], ["O", 0.352, 0.953, 0.1696], ["O", 0.6457, 0.1283, 0.9844], ["O", 0.102, 0.882, 0.0871], ["O", 0.7117, 0.9586, 0.8514], ["O", 0.3682, 0.2084, 0.1883], ["O", 0.8692, 0.9034, 0.1915], ["Zr", 0.9071, 0.9798, 0.4776], ["Zr", 0.2073, 0.0847, 0.5146], ["O", 0.2115, 0.9192, 0.8789], ["O", 0.5054, 0.4372, 0.3296], ["Zr", 0.012, 0.7788, 0.2245], ["O", 0.1662, 0.3642, 0.307], ["O", 0.8932, 0.1917, 0.8485], ["O", 0.3544, 0.2222, 0.4782], ["O", 0.4945, 0.5209, 0.9838], ["O", 0.3057, 0.9531, 0.4354], ["O", 0.4166, 0.7843, 0.6347], ["O", 0.7437, 0.3936, 0.3313], ["O", 0.8975, 0.4184, 0.9695], ["O", 0.4155, 0.3464, 0.8491], ["O", 0.1483, 0.4219, 0.0244], ["O", 0.929, 0.6677, 0.8452], ["O", 0.6164, 0.1832, 0.7157], ["O", 0.5642, 0.6701, 0.1848], ["O", 0.2107, 0.7082, 0.2228], ["O", 0.9555, 0.3669, 0.4385], ["O", 0.8711, 0.1629, 0.1052], ["Zr", 0.8323, 0.592, 0.0229], ["Zr", 0.5696, 0.4624, 0.8024], ["O", 0.1627, 0.7436, 0.7275], ["O", 0.192, 0.4176, 0.7904], ["O", 0.8825, 0.0996, 0.6272], ["O", 0.0179, 0.6484, 0.0711], ["Zr", 0.7538, 0.2955, 0.0331], ["O", 0.6718, 0.2629, 0.5099], ["Zr", 0.3758, 0.5974, 0.578], ["Zr", 0.0757, 0.7713, 0.9228], ["Zr", 0.803, 0.9931, 0.0281], ["Ti", 0.6998, 0.2191, 0.3364], ["O", 0.2573, 0.4464, 0.5504], ["O", 0.0972, 0.9676, 0.6185], ["O", 0.6294, 0.246, 0.1777], ["O", 0.4843, 0.4137, 0.6213], ["Zr", 0.6972, 0.8066, 0.2438], ["O", 0.7584, 0.7792, 0.0193], ["O", 0.9526, 0.9336, 0.8982], ["Zr", 0.3319, 0.7816, 0.8052], ["Zr", 0.0191, 0.0558, 0.7771], ["O", 0.146, 0.2299, 0.6367]]}, "structure_after_r2scan": {"lattice_angstrom": [[10.793, -0.133, 0.046], [-0.133, 10.633, 0.081], [0.046, 0.081, 10.734]], "sites_fractional": [["O", 0.5627, 0.1068, 0.366], ["O", 0.034, 0.6076, 0.3358], ["O", 0.4089, 0.0865, 0.9733], ["Ti", 0.5321, 0.5172, 0.1516], ["Zr", 0.6424, 0.4626, 0.4796], ["O", 0.7501, 0.8757, 0.421], ["Zr", 0.5893, 0.8199, 0.5315], ["Zr", 0.3384, 0.8219, 0.3091], ["O", 0.4018, 0.5913, 0.7705], ["O", 0.9492, 0.3792, 0.7222], ["Zr", 0.2236, 0.0355, 0.0419], ["O", 0.794, 0.5831, 0.4721], ["O", 0.5694, 0.9796, 0.6216], ["Zr", 0.0429, 0.3333, 0.8922], ["O", 0.0378, 0.8643, 0.3908], ["O", 0.9147, 0.8004, 0.5966], ["O", 0.5222, 0.8267, 0.3522], ["Zr", 0.0698, 0.4037, 0.5765], ["O", 0.2457, 0.6702, 0.9412], ["O", 0.7209, 0.4557, 0.6598], ["Zr", 0.8457, 0.6295, 0.6751], ["Zr", 0.0966, 0.757, 0.549], ["O", 0.8404, 0.1263, 0.3523], ["O", 0.128, 0.1592, 0.8971], ["O", 0.4865, 0.8618, 0.8743], ["O", 0.7083, 0.5932, 0.8592], ["O", 0.1226, 0.1446, 0.1542], ["O", 0.6951, 0.4721, 0.0965], ["Zr", 0.537, 0.0571, 0.8356], ["O", 0.3802, 0.1223, 0.6932], ["Zr", 0.5205, 0.1432, 0.5505], ["O", 0.5443, 0.6247, 0.4998], ["Zr", 0.7882, 0.2625, 0.7041], ["O", 0.959, 0.4149, 0.2042], ["Ti", 0.8871, 0.5076, 0.3395], ["Zr", 0.3482, 0.3325, 0.3101], ["Zr", 0.3195, 0.3065, 0.692], ["O", 0.2614, 0.6914, 0.4637], ["O", 0.0626, 0.1167, 0.4095], ["Zr", 0.1433, 0.5234, 0.1919], ["O", 0.8307, 0.6571, 0.2227], ["O", 0.6904, 0.7456, 0.6771], ["Zr", 0.5097, 0.0907, 0.1383], ["Zr", 0.6522, 0.7794, 0.862], ["Zr", 0.004, 0.2277, 0.2592], ["Zr", 0.3112, 0.4901, 0.9412], ["O", 0.693, 0.3386, 0.8649], ["O", 0.6444, 0.9541, 0.1425], ["O", 0.0198, 0.5855, 0.5966], ["O", 0.3414, 0.4835, 0.1552], ["O", 0.3538, 0.9545, 0.1709], ["O", 0.6462, 0.1287, 0.9841], ["O", 0.1061, 0.8841, 0.0851], ["O", 0.7091, 0.9578, 0.8508], ["O", 0.3752, 0.2096, 0.1889], ["O", 0.8722, 0.9031, 0.1837], ["Zr", 0.9091, 0.9787, 0.4806], ["Zr", 0.2058, 0.0845, 0.5128], ["O", 0.2155, 0.9212, 0.8755], ["O", 0.506, 0.4384, 0.3278], ["Zr", 0.0123, 0.7806, 0.223], ["O", 0.167, 0.3658, 0.3059], ["O", 0.8892, 0.1854, 0.8535], ["O", 0.3514, 0.2218, 0.4768], ["O", 0.4971, 0.5286, 0.9784], ["O", 0.2948, 0.9481, 0.435], ["O", 0.4159, 0.7838, 0.6291], ["O", 0.7431, 0.3947, 0.3314], ["O", 0.8975, 0.4197, 0.9716], ["O", 0.4133, 0.3451, 0.8522], ["O", 0.1483, 0.4224, 0.0263], ["O", 0.9311, 0.6704, 0.8452], ["O", 0.6113, 0.1892, 0.7196], ["O", 0.5645, 0.6718, 0.1844], ["O", 0.2128, 0.7084, 0.2201], ["O", 0.9555, 0.3687, 0.4426], ["O", 0.8737, 0.1664, 0.1059], ["Zr", 0.8342, 0.5941, 0.0209], ["Zr", 0.5711, 0.4579, 0.8014], ["O", 0.1621, 0.7463, 0.7236], ["O", 0.1911, 0.4154, 0.7935], ["O", 0.8804, 0.0992, 0.6295], ["O", 0.0189, 0.6502, 0.0702], ["Zr", 0.7533, 0.2951, 0.0353], ["O", 0.6744, 0.2617, 0.5115], ["Zr", 0.3777, 0.5955, 0.5762], ["Zr", 0.0782, 0.7737, 0.9201], ["Zr", 0.8063, 0.9953, 0.0224], ["Ti", 0.7006, 0.2148, 0.3397], ["O", 0.256, 0.4428, 0.5542], ["O", 0.0903, 0.9663, 0.6164], ["O", 0.6327, 0.242, 0.1817], ["O", 0.4838, 0.4088, 0.6208], ["Zr", 0.6995, 0.8066, 0.2426], ["O", 0.754, 0.7772, 0.0188], ["O", 0.9541, 0.9336, 0.8969], ["Zr", 0.3311, 0.7817, 0.7998], ["Zr", 0.0192, 0.06, 0.7732], ["O", 0.1416, 0.2232, 0.642]]}, "run_times": ["r²SCAN and HSE06 on the channel's crystal in our DFT code (8 atoms): 26 s on 16 vCPUs (Intel Xeon).", "melt, quench and vibrations of the glass with PET-MAD, 6 runs (99 atoms): 1,673 to 2,534 s each on 4 vCPUs (AMD EPYC, Intel Xeon).", "r²SCAN relaxation of the glass in our DFT code, 6 runs (99 atoms): 88 to 442 s each on 16 vCPUs (AMD EPYC, Intel Xeon).", "levels of the glass in our DFT code, once with HSE06 and twice with dielectric-dependent PBE0, 6 runs (99 atoms): 208 to 513 s each on 16 vCPUs (AMD EPYC, Intel Xeon).", "melt and quench of the insulator on the channel with PET-MAD, 10 runs (215 atoms): 408 to 1,411 s each on 16 vCPUs (AMD EPYC, Intel Xeon).", "r²SCAN relaxation of the stack in our DFT code, 10 runs (215 atoms): 114 to 451 s each on 16 vCPUs (AMD EPYC, Intel Xeon)."]}